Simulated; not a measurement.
{"formula": "Ga4SnO7", "space_group": "Pmn2_1", "property": "band gap", "method": {"name": "HSE06, without phonons or spin–orbit coupling, but for the values that name the coupling", "program": "dft", "known_error": "In our tests on 31 oxides and halides of Zn, Cd, Ga, In, Ge, Sn or Sb, HSE06's gap was nearly always narrower than the measured one, by 0.55 eV on average."}, "notes": ["The change that spin–orbit coupling makes to the gap is from HSE06 made self-consistent with it.", "Coordinates of k are in the reciprocal axes of the conventional cell."], "values": {"band_gap_eV": 3.9, "gap_type": "indirect", "valence_top_at": "zone-boundary point k = (0, 0.5, 0)", "conduction_bottom_at": "Γ", "least_direct_gap_eV": 4.25, "least_direct_gap_at": "Γ", "band_gap_with_spin_orbit_eV": 3.89, "least_direct_gap_with_spin_orbit_eV": 4.24}, "structure": {"cell": {"a": 12.953, "b": 5.329, "c": 5.065}, "sites": [["Ga", "4b", 0.1195, 0.1704, 0], ["Ga", "4b", 0.2441, 0.681, 0.0185], ["Sn", "2a", 0, 0.6689, 0.3467], ["O", "2a", 0, 0.329, 0.1061], ["O", "4b", 0.1188, 0.8344, 0.0965], ["O", "4b", 0.1425, 0.1784, 0.651], ["O", "4b", 0.2253, 0.3591, 0.1608]], "relaxed_in": "r²SCAN", "starting_structure": "a calculated one from the Alexandria database"}, "ground_state": {"method": "r²SCAN", "program": "dft", "energy_above_hull_meV_per_atom": 95, "band_gap_eV": 3.13, "band_gap_with_spin_orbit_eV": 3.12, "magnetic_order": "none"}, "run_times": {"this_property": ["HSE06 single point with band energies, 2 runs (24 atoms, bands at 1 k-point): 22 s (12 k-points) and 32 s (18 k-points) on 16 vCPUs (AMD EPYC).", "HSE06+SOC single point with band energies (24 atoms, 12 k-points, bands at 1 k-point): 82 s on 32 vCPUs (AMD EPYC).", "Together these used 58 vCPU-minutes."]}}